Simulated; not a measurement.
{"material": "amorphous SiO₂/largely crystalline HfO₂ with an oxide layer of 75% Zr and 25% Ga", "family": "dipole layers between amorphous silica and largely crystalline hafnia", "design": {"dopant": "Ga", "codopant": "Zr", "share": 75}, "added_cations_1e14_per_cm2": {"Ga": 1.81, "Zr": 5.44}, "method": "Learned potentials made this structure. NEP89 quenched the two films, and PET-MAD relaxed them, and then, with every mass set to 25 u, melted the middle of the stack at 5000 K, held it at 3200 K for 4.5 ps, cooled it to 1400 K in 9 ps and then to 100 K, and relaxed it. r²SCAN at 500 eV (PAW, Γ point, dipole correction) then relaxed it for up to 12 steps, towards 0.12 eV/Å. Atoms tagged 0 stayed where the potentials put them, and those tagged 2 moved as one body. The undoped stacks' and crystalline oxides' values were calculated beforehand in the DFT code, with the same PAW files. A threshold shift is the vacuum step of a blank, which is the same stack with a layer of HfO₂, less this stack's.", "check_against_measurements": "This method missed its check: for six elements, differences between mean shifts were 0.32 V off, where 0.25 was allowed and predicting no change gives 0.44. That supports a large change's direction, and not its size. The other quantities are unchecked. No measured shift was compared for Ga. No measured shift was compared for Zr.", "limits": "There is no silicon channel, gate metal or fixed charge, and the layer was put at the interface by hand. The potentials have no explicit long-range electrostatics. PET-MAD's energies favour large dipoles more than r²SCAN's do, so it probably exaggerates differences between layers. The slab's free faces can set its gap. The melt's height is fixed by an assumed volume for each oxide, which the added thickness mostly repeats.", "note": "This is one small glass. Its step scatters from glass to glass by 0.6 to 1.2 V, depending on the layer, so only the mean of many is a prediction. A state's shares are as the DFT code divides it among the atoms, and another division would give other shares.", "zero_of_the_shifts": "The blank only adds HfO₂ to HfO₂, which should shift nothing, yet its vacuum step lies 0.26 ± 0.05 V from that of the stack with no layer, for an unknown cause. So the zero of these shifts is unsure by about that much, and those from the blank were mostly more negative than the measured ones. This layer's mean shift is negative from the blank and positive from the stack with no layer, so the calculation doesn't show which way it moves a threshold.", "threshold_shift_of_all_cells_V": {"mean": -0.152, "standard_error": 0.068, "cells": 128, "mean_from_the_stack_with_no_layer": 0.113}, "r2SCAN": {"vacuum_step_hafnia_less_silica_eV": -1.033, "slab_gap_eV": 4.301, "highest_filled_state_shares": {"O": 0.95, "Si": 0.0, "Hf": 0.04, "Zr": 0.01, "Ga": 0.0}, "lowest_empty_state_shares": {"O": 0.39, "Si": 0.0, "Hf": 0.52, "Zr": 0.08, "Ga": 0.0}, "threshold_shift_V": -0.551, "largest_force_left_eV_per_angstrom": 0.266, "dopants": {"Ga": {"effective_coordination_number": 4.45, "oxygen_bond_angstrom": 1.869, "share_of_its_oxygens_on_Si": 0.44, "share_of_its_oxygens_on_Hf": 0.56}, "Zr": {"effective_coordination_number": 5.03, "oxygen_bond_angstrom": 2.069, "share_of_its_oxygens_on_Si": 0.41, "share_of_its_oxygens_on_Hf": 0.45}}, "Si_O_Si_bridges": 41, "oxygens_on_one_Si": 14, "O_O_bonds": 0}, "structure_from_the_learned_potentials": {"cell_angstrom": [10.5, 10.5, 29.0], "elements": "O O Si O O O O Si O O O Si O O O Si O Si Si O O O O O O O Si O Si Si O O O Si O O Si O Si O Si O O O O Si O O Si O Si O O O O Si O O Si O O Si Si O O Si Si O Si Si O O O Hf O Hf O Hf Hf Hf Hf Hf O O O O O Hf O O O O O O O Hf O Hf O Hf O Hf O O Hf O Hf O Hf O O O Hf O O O O Hf O O O O O Hf O Hf Hf O O O Hf O Hf O O O O Hf O Hf O O O O Zr O O O O Ga Zr Zr O Zr O Zr O O O Zr O O O O O O Ga", "tags": "01110110011110011111010011011001010100000110011000001100011110110000110111122212122222121112121122212221112212111122212212121121121111112222212111111111111111111111111", "positions_angstrom": [[8.967, 6.445, 8.262], [10.22, 0.446, 15.58], [2.08, 2.726, 11.85], [4.901, 6.789, 9.812], [9.405, 0.626, 8.148], [10.304, 6.909, 11.574], [9.134, 4.981, 10.402], [9.169, 3.607, 6.393], [5.308, 5.463, 5.434], [7.366, 4.96, 15.195], [0.678, 9.118, 16.969], [8.812, 6.293, 11.362], [2.865, 6.253, 11.529], [7.286, 8.563, 8.025], [1.901, 3.538, 7.675], [9.571, 9.648, 11.009], [7.0, 0.03, 9.956], [2.05, 4.319, 9.082], [8.341, 0.908, 9.371], [2.75, 9.71, 9.868], [4.008, 9.13, 7.514], [3.652, 4.66, 9.186], [6.119, 5.39, 7.867], [0.86, 5.498, 8.935], [2.806, 9.004, 12.418], [5.547, 2.244, 11.038], [3.455, 10.267, 8.51], [8.018, 6.377, 12.772], [2.152, 10.043, 11.341], [6.698, 5.622, 6.315], [3.082, 10.198, 5.352], [9.373, 0.739, 10.633], [2.336, 0.606, 7.686], [9.761, 9.528, 16.297], [7.866, 4.524, 5.968], [2.143, 1.107, 11.661], [9.377, 0.523, 6.521], [7.292, 7.122, 5.959], [1.704, 3.716, 6.072], [3.676, 7.601, 5.219], [1.979, 0.696, 6.091], [0.632, 9.419, 11.501], [5.063, 7.533, 12.205], [3.804, 6.419, 7.399], [4.608, 0.813, 9.033], [5.11, 3.369, 12.144], [8.548, 9.193, 12.145], [8.884, 2.026, 6.068], [8.414, 7.812, 8.936], [9.402, 3.874, 7.978], [4.685, 5.792, 8.59], [0.396, 0.261, 5.943], [1.767, 3.402, 10.395], [3.529, 3.14, 12.461], [2.661, 4.949, 5.509], [9.754, 5.168, 8.883], [0.123, 4.007, 5.71], [0.912, 3.141, 12.893], [7.396, 3.527, 14.381], [5.22, 4.9, 11.604], [7.803, 7.222, 10.384], [7.172, 8.71, 6.392], [10.314, 3.813, 13.899], [7.252, 2.127, 9.01], [8.358, 9.813, 6.022], [4.127, 9.036, 5.898], [3.829, 6.07, 5.816], [2.122, 2.226, 5.515], [4.49, 6.326, 11.319], [5.975, 1.324, 9.772], [5.762, 9.239, 5.726], [9.487, 8.872, 9.54], [7.408, 1.646, 19.806], [7.386, 3.219, 18.461], [2.821, 10.099, 17.918], [3.914, 9.404, 22.246], [0.412, 5.523, 23.726], [2.161, 1.568, 23.35], [4.01, 8.484, 18.431], [7.409, 4.16, 22.256], [5.637, 5.784, 19.685], [2.162, 6.82, 23.354], [9.152, 5.57, 21.775], [7.414, 7.968, 23.781], [9.15, 0.32, 21.763], [0.412, 7.966, 23.777], [3.94, 7.016, 19.926], [0.411, 4.157, 22.252], [7.678, 9.581, 20.066], [9.128, 4.532, 18.241], [5.687, 2.15, 18.075], [5.664, 8.29, 21.966], [8.693, 9.88, 17.529], [2.16, 5.569, 21.771], [0.584, 6.904, 20.026], [2.354, 6.435, 16.223], [7.409, 2.715, 23.779], [7.411, 9.406, 22.247], [9.158, 3.044, 21.963], [9.238, 5.951, 19.717], [9.161, 8.29, 21.962], [0.41, 9.405, 22.248], [7.406, 0.273, 23.721], [3.342, 2.177, 16.426], [7.413, 8.326, 18.39], [0.424, 9.706, 19.859], [9.157, 1.569, 23.349], [5.66, 3.043, 21.965], [2.064, 0.647, 19.6], [5.663, 5.572, 21.773], [3.674, 1.85, 19.467], [3.111, 10.145, 14.913], [0.288, 3.249, 18.565], [3.851, 9.775, 20.132], [3.913, 0.27, 23.72], [2.163, 3.04, 21.96], [0.412, 2.713, 23.772], [9.104, 0.512, 19.558], [5.659, 0.32, 21.761], [3.912, 7.965, 23.777], [7.294, 4.343, 20.13], [2.162, 8.29, 21.962], [7.379, 6.884, 19.874], [5.663, 6.819, 23.359], [5.715, 9.714, 18.28], [3.989, 3.366, 17.826], [5.659, 1.566, 23.35], [8.766, 3.407, 13.477], [3.993, 4.457, 19.984], [0.403, 0.272, 23.719], [5.469, 0.737, 19.572], [10.476, 3.221, 15.436], [2.256, 5.764, 19.703], [9.1, 2.033, 17.894], [2.039, 4.352, 18.166], [2.327, 7.129, 14.305], [7.408, 5.523, 23.737], [9.16, 6.82, 23.358], [3.908, 2.712, 23.779], [3.912, 4.157, 22.253], [2.158, 0.318, 21.767], [0.415, 4.459, 20.174], [3.911, 5.522, 23.728], [5.604, 7.188, 18.092], [4.168, 8.652, 14.192], [7.631, 6.991, 16.72], [0.34, 6.213, 16.417], [5.776, 9.632, 13.594], [3.874, 5.113, 16.389], [0.551, 8.229, 18.646], [6.896, 8.197, 12.817], [9.186, 6.403, 15.427], [10.418, 5.427, 13.92], [1.504, 7.289, 12.477], [9.328, 7.58, 18.499], [5.794, 6.217, 16.194], [9.294, 8.418, 15.195], [5.911, 7.281, 14.551], [2.222, 7.265, 18.128], [2.132, 0.598, 16.296], [5.889, 4.63, 17.918], [7.551, 2.412, 15.583], [1.28, 1.611, 17.907], [3.966, 7.828, 16.255], [0.208, 1.794, 20.044], [6.07, 3.276, 13.459], [9.259, 1.949, 15.994]]}, "structure_after_r2SCAN": {"cell_angstrom": [10.5, 10.5, 29.0], "elements": "O O Si O O O O Si O O O Si O O O Si O Si Si O O O O O O O Si O Si Si O O O Si O O Si O Si O Si O O O O Si O O Si O Si O O O O Si O O Si O O Si Si O O Si Si O Si Si O O O Hf O Hf O Hf Hf Hf Hf Hf O O O O O Hf O O O O O O O Hf O Hf O Hf O Hf O O Hf O Hf O Hf O O O Hf O O O O Hf O O O O O Hf O Hf Hf O O O Hf O Hf O O O O Hf O Hf O O O O Zr O O O O Ga Zr Zr O Zr O Zr O O O Zr O O O O O O Ga", "tags": "01110110011110011111010011011001010100000110011000001100011110110000110111122212122222121112121122212221112212111122212212121121121111112222212111111111111111111111111", "positions_angstrom": [[8.967, 6.445, 8.262], [10.559, 0.6, 15.181], [2.312, 2.576, 11.754], [4.952, 6.739, 9.842], [9.405, 0.626, 8.148], [10.484, 7.088, 11.314], [9.204, 5.025, 10.429], [9.169, 3.607, 6.393], [5.308, 5.463, 5.434], [7.472, 5.117, 14.836], [1.018, 9.305, 16.605], [9.027, 6.394, 11.334], [2.994, 5.848, 11.422], [7.286, 8.563, 8.025], [1.901, 3.538, 7.675], [9.6, 9.807, 10.93], [7.021, -0.034, 9.843], [2.069, 4.306, 9.08], [8.306, 0.941, 9.307], [2.779, 9.582, 9.791], [4.008, 9.13, 7.514], [3.675, 4.633, 9.129], [6.119, 5.39, 7.867], [0.86, 5.498, 8.935], [2.719, 8.722, 12.228], [5.652, 2.043, 11.09], [3.455, 10.267, 8.51], [8.424, 6.534, 12.828], [2.206, 9.938, 11.262], [6.698, 5.622, 6.315], [3.082, 10.198, 5.352], [9.284, 0.891, 10.589], [2.336, 0.606, 7.686], [10.112, 9.677, 15.904], [7.866, 4.524, 5.968], [2.553, 0.985, 11.578], [9.377, 0.523, 6.521], [7.292, 7.122, 5.959], [1.704, 3.716, 6.072], [3.676, 7.601, 5.219], [1.979, 0.696, 6.091], [0.623, 9.774, 11.38], [5.119, 7.135, 12.352], [3.804, 6.419, 7.399], [4.608, 0.813, 9.033], [5.283, 3.234, 12.108], [8.607, 9.326, 12.08], [8.884, 2.026, 6.068], [8.414, 7.812, 8.936], [9.402, 3.874, 7.978], [4.685, 5.792, 8.59], [0.396, 0.261, 5.943], [1.881, 3.303, 10.349], [3.693, 3.113, 12.438], [2.661, 4.949, 5.509], [9.754, 5.168, 8.883], [0.123, 4.007, 5.71], [1.09, 2.853, 12.779], [7.623, 3.629, 14.211], [5.455, 4.693, 11.419], [7.85, 7.245, 10.44], [7.172, 8.71, 6.392], [10.622, 3.814, 13.65], [7.192, 2.115, 8.951], [8.358, 9.813, 6.022], [4.127, 9.036, 5.898], [3.829, 6.07, 5.816], [2.122, 2.226, 5.515], [4.607, 6.072, 11.295], [5.985, 1.244, 9.743], [5.762, 9.239, 5.726], [9.451, 8.928, 9.51], [7.774, 1.785, 19.392], [7.759, 3.34, 18.022], [3.185, 10.234, 17.512], [4.297, 9.53, 21.826], [0.796, 5.649, 23.305], [2.544, 1.694, 22.929], [4.361, 8.615, 18.022], [7.793, 4.286, 21.836], [6.015, 5.905, 19.276], [2.546, 6.946, 22.934], [9.535, 5.697, 21.354], [7.797, 8.094, 23.36], [9.533, 0.446, 21.342], [0.795, 8.092, 23.356], [4.296, 7.144, 19.504], [0.795, 4.283, 21.831], [8.041, 9.723, 19.655], [9.5, 4.656, 17.838], [6.051, 2.274, 17.669], [6.048, 8.416, 21.545], [9.027, 10.033, 17.112], [2.544, 5.696, 21.35], [0.92, 7.045, 19.668], [2.613, 6.342, 16.002], [7.792, 2.841, 23.358], [7.794, 9.532, 21.826], [9.542, 3.17, 21.542], [9.592, 6.082, 19.306], [9.544, 8.416, 21.542], [0.794, 9.531, 21.827], [7.789, 0.399, 23.3], [3.745, 2.266, 16.008], [7.785, 8.473, 17.992], [0.8, 9.845, 19.467], [9.541, 1.696, 22.928], [6.043, 3.17, 21.544], [2.449, 0.796, 19.2], [6.046, 5.698, 21.352], [4.058, 1.974, 19.067], [3.284, 10.176, 14.491], [0.666, 3.407, 18.127], [4.229, 9.906, 19.72], [4.296, 0.396, 23.299], [2.546, 3.167, 21.539], [0.795, 2.84, 23.351], [9.486, 0.668, 19.191], [6.042, 0.447, 21.34], [4.295, 8.091, 23.356], [7.67, 4.478, 19.708], [2.545, 8.417, 21.542], [7.751, 7.022, 19.467], [6.046, 6.945, 22.938], [6.074, 9.843, 17.863], [4.394, 3.473, 17.393], [6.043, 1.692, 22.929], [9.017, 3.538, 13.334], [4.334, 4.588, 19.535], [0.787, 0.399, 23.298], [5.852, 0.856, 19.158], [10.78, 3.406, 15.235], [2.603, 5.921, 19.312], [9.512, 2.134, 17.571], [2.354, 4.642, 17.619], [2.713, 6.977, 14.108], [7.792, 5.65, 23.316], [9.544, 6.947, 22.938], [4.292, 2.839, 23.358], [4.295, 4.283, 21.832], [2.542, 0.444, 21.346], [0.838, 4.58, 19.74], [4.295, 5.649, 23.308], [5.983, 7.341, 17.717], [4.26, 8.595, 13.888], [8.001, 7.071, 16.364], [0.584, 6.333, 15.846], [5.617, 9.652, 12.798], [4.304, 5.151, 15.989], [0.897, 8.385, 18.268], [6.948, 8.304, 12.507], [9.349, 6.607, 14.95], [10.935, 5.384, 13.383], [1.652, 6.845, 12.399], [9.696, 7.723, 18.097], [6.061, 6.394, 15.853], [9.62, 8.586, 14.82], [6.319, 7.782, 14.412], [2.51, 7.418, 17.77], [2.474, 0.728, 15.9], [6.276, 4.772, 17.525], [7.892, 2.664, 15.522], [1.698, 1.799, 17.502], [4.237, 7.825, 15.952], [0.615, 1.933, 19.638], [6.303, 3.182, 13.376], [9.608, 2.054, 15.699]]}, "run_times": ["melt and quench of 2 cells with the learned potential PET-MAD, 64 runs (167 atoms): 3,161 to 8,061 s each on 4 vCPUs (AMD EPYC).", "r²SCAN relaxation, 128 runs (167 atoms): 102 to 1,540 s each on 16 vCPUs (AMD EPYC, Intel Xeon).", "HSE06 single point, 4 runs (167 atoms): 429 to 644 s each on 16 vCPUs (AMD EPYC)."]}